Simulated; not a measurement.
{"formula": "C11H18Cl2N4OZn", "space_group": "P-1", "property": "refractive index and optical absorption", "method": {"name": "r²SCAN+rVV10 by independent particles, moved to HSE06's gap, without excitons, local fields, phonons or spin–orbit coupling", "program": "dft", "known_error": "In our tests on three crystals of molecules or rare-gas atoms the refractive index was 6 to 9% too high, partly because their relaxed cells are denser than the measured ones."}, "notes": ["Local fields, which are strong in a molecule or a molecular ion, would lower the index most along its bonds, and can halve the birefringence, though they hardly changed a carbonate's.", "The onsets rest on HSE06's gap, which is too narrow in such crystals, and leave out excitons, which lower a real edge and so take back much of that error, or reverse it. In our two tests, that gap lay 0.3 and 0.4 eV above the measured edge of absorption.", "Coordinates of k are in the reciprocal axes of the conventional cell.", "The remaining notes are on the crystal's structure and ground state.", "In a crystal of molecules, the gap in r²SCAN+rVV10 was typically 35 to 45% narrower than by G₀W₀ in our tests."], "structure": {"cell": {"a": 8.431, "b": 9.374, "c": 9.487, "alpha": 84.89, "beta": 80.39, "gamma": 72.82}, "sites": [["N", "2i", 0.0508, 0.1626, 0.3526], ["N", "2i", 0.1113, 0.8142, 0.6629], ["N", "2i", 0.2746, 0.3691, 0.197], ["N", "2i", 0.4274, 0.3923, 0.1736], ["H", "2i", 0.0513, 0.5581, 0.7973], ["H", "2i", 0.0567, 0.5128, 0.6192], ["H", "2i", 0.0894, 0.3703, 0.7566], ["H", "2i", 0.0651, 0.8176, 0.22], ["H", "2i", 0.1459, 0.8243, 0.7592], ["H", "2i", 0.1597, 0.8206, 0.9743], ["H", "2i", 0.2044, 0.1248, 0.6594], ["H", "2i", 0.2461, 0.2642, 0.5339], ["H", "2i", 0.2634, 0.8302, 0.2402], ["H", "2i", 0.3146, 0.0762, 0.4865], ["H", "2i", 0.2782, 0.9188, 0.9181], ["H", "2i", 0.3308, 0.4797, 0.9019], ["H", "2i", 0.3763, 0.4283, 0.7219], ["H", "2i", 0.4297, 0.8135, 0.6091], ["H", "2i", 0.4466, 0.8, 0.422], ["H", "2i", 0.4621, 0.6381, 0.5365], ["H", "2i", 0.4547, 0.297, 0.8561], ["H", "2i", 0.467, 0.6909, 0.8624], ["Zn", "2i", 0.2319, 0.1708, 0.1878], ["C", "2i", 0.0182, 0.4844, 0.7318], ["C", "2i", 0.0516, 0.1773, 0.4921], ["C", "2i", 0.1131, 0.7898, 0.4343], ["C", "2i", 0.1645, 0.4997, 0.2365], ["C", "2i", 0.172, 0.7679, 0.2775], ["C", "2i", 0.2137, 0.7855, 0.5379], ["C", "2i", 0.2123, 0.1592, 0.5462], ["C", "2i", 0.2493, 0.6079, 0.2385], ["C", "2i", 0.3979, 0.7578, 0.526], ["C", "2i", 0.4183, 0.5343, 0.1965], ["C", "2i", 0.428, 0.415, 0.8223], ["O", "2i", 0.2624, 0.8213, 0.91], ["Cl", "2i", 0.1124, 0.1726, -0.0083], ["Cl", "2i", 0.475, 0.0001, 0.2056]], "relaxed_in": "r²SCAN+rVV10", "starting_structure": "a measured one from the Crystallography Open Database"}, "values": {"refractive_index_at_long_wavelengths": 1.69, "electronic_permittivity": 2.84, "refractive_index_at_589_nm": 1.71, "refractive_index_at_589_nm_by_polarisation": {"at 45° from b": 1.63, "at 39° from c": 1.71, "nearly perpendicular to the bc plane": 1.79}, "birefringence_at_long_wavelengths": 0.151, "birefringence_at_589_nm": 0.165, "abbe_number": 39, "onset_of_direct_absorption_at_1_per_μm_eV": 5.65, "onset_above_band_gap_eV": 0.08, "onset_of_direct_absorption_at_10_per_μm_eV": 5.79, "direct_absorption_at_589_nm_per_μm": 0, "efficiency_of_an_ideal_solar_cell_0.5_μm_thick_by_direct_absorption_percent": 0.0}, "ground_state": {"method": "r²SCAN+rVV10", "program": "dft", "energy_above_hull_meV_per_atom": 139, "magnetic_order": "none"}, "notes_on_the_results": {"notes": ["Every transition is moved up by 0.90 eV, which makes the least direct gap 5.56 eV, as in HSE06. That is also its band gap.", "The transition across r²SCAN+rVV10's least direct gap, at the zone-boundary point k = (0.5, 0, 0), is forbidden or nearly so: its Kane energy 2|p|²/m is under 0.01 eV. The first transition at that point whose mean Kane energy is 1 eV or more lies 0.45 eV higher.", "Some polarisation reaches 1 per μm at 5.62 eV, and at 5.74 eV all of them do, a spread of 0.12 eV. The first polarisation lies at 4° from a and the last at 17° from b, 81° apart.", "Up to 13 eV, the mean ε₂, smoothed by 0.1 eV, has peaks of 3.0 at 6.4 eV and 2.1 at 7.8 eV."]}, "run_times": {"this_property": ["HSE06 single point with band energies (74 atoms, 8 k-points, bands at 4 k-points): 38 s on 32 vCPUs (Intel Xeon).", "r²SCAN+rVV10 single point with independent-particle optics (74 atoms, 36 k-points, 288 bands, k·p interpolation between the k-points): 85 s on 16 vCPUs (Intel Xeon).", "r²SCAN+rVV10 single point with independent-particle optics (74 atoms, 36 k-points, 1 k-point for the optics, 118 empty bands): 75 s on 16 vCPUs (Intel Xeon).", "Together these used 63 vCPU-minutes."]}}